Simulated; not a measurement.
{"formula": "La4IrS3", "space_group": "Cmmm", "property": "plasma frequency and Fermi velocity", "method": {"name": "r²SCAN+rVV10", "program": "The DFT code and BoltzTraP2 26.3.1", "known_error": "In our tests on 28 metals, its plasma frequencies missed the measured ones by 13% in the median and were mostly too high, most of all in the magnets Fe and FeSn, at 1.7 and 2.6 times the measured."}, "notes": ["BoltzTraP2 interpolated the bands from 432 irreducible k-points. The sums over the Fermi surface are at 300 K, without spin–orbit coupling. The plasma frequency is Drude's, unscreened. All electrons are taken to have one mean free path λ, which isn't calculated. Correlations that make electrons heavier are left out."], "values": {"plasma_frequency_eV": 2.63, "rms_fermi_velocity_1e5_m_per_s": 3.31, "resistivity_times_mean_free_path_1e-16_ohm_m2": 25.3, "lowest_plasma_frequency_eV": 2.18, "highest_plasma_frequency_eV": 3.17, "resistivity_times_mean_free_path_along_best_axis_1e-16_ohm_m2": 18.0, "resistivity_times_mean_free_path_along_worst_axis_1e-16_ohm_m2": 32.3}, "structure": {"cell": {"a": 8.397, "b": 12.011, "c": 4.12}, "sites": [["La", "4g", 0.2664, 0, 0], ["La", "4j", 0, 0.2485, 0.5], ["Ir", "2c", 0.5, 0, 0.5], ["S", "2d", 0, 0, 0.5], ["S", "4e", 0.25, 0.25, 0]], "relaxed_in": "r²SCAN+rVV10", "starting_structure": "a calculated one from the Alexandria database"}, "ground_state": {"method": "r²SCAN+rVV10", "program": "dft", "energy_above_hull_meV_per_atom": 32, "magnetic_order": "none"}, "notes_on_the_results": {"notes": ["The plasma frequency is 3.17 eV along c, 2.43 along a and 2.18 along b, with a root mean square of 2.63. On their own k-mesh, these sums have 0.63 states per eV and atom at the Fermi level.", "The resistivity times λ is 18.0 × 10⁻¹⁶ Ω m² along c, 31.3 along a and 32.3 along b, with a harmonic mean of 25.3."]}, "run_times": {"this_property": ["r²SCAN+rVV10 single point with band energies, 5 runs (8 atoms, 240 k-points): from 8 s (bands at 72 k-points) to 21 s (bands at 320 k-points) on 16 vCPUs, summing to 79 s.", "BoltzTraP2, band interpolation and Boltzmann transport, 3 runs (8 atoms, 4 bands): from 3 s (72 irreducible k-points) to 4 s (176 irreducible k-points) on 4 vCPUs (Intel Xeon), summing to 10 s.", "Together these used 22 vCPU-minutes."]}}